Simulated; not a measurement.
{"formula": "TmRhGe", "space_group": "Pnma", "property": "Bader charges", "method": {"name": "r²SCAN, with Bader's analysis of the density", "program": "our DFT code", "known_error": "In our tests on ten compounds of lanthanides with 4f in the core, our DFT code's charge on the lanthanide was 0.03 to 0.08 e higher than VASP's, and no other element's differed by more."}, "notes": ["A Bader charge is not an oxidation state: in a salt it's usually smaller, and in an alloy it also counts how the atoms share the space.", "Our own script averages the atoms' charges, and gives any maximum of the density on a bond between two like atoms of a non-metal or metalloid to those atoms.", "Electrons between the atoms, as in an electride, count as an atom's unless the density has a maximum there.", "The remaining notes are on the crystal's structure and ground state.", "Tm is calculated as trivalent, with its 4f electrons held in the core, so their moment and levels are left out. Its PAW file is pslibrary's, regenerated with an added f projector that was set by agreement with VASP."], "values": {"mean_charges_e": {"Tm": 1.62, "Rh": -1.08, "Ge": -0.54}, "mean_basin_volumes_Å3": {"Tm": 14.9, "Rh": 20.7, "Ge": 18.4}}, "structure": {"cell": {"a": 6.81, "b": 4.248, "c": 7.477}, "sites": [["Tm", "4c", 0.0041, 0.25, 0.1968], ["Rh", "4c", 0.1555, 0.25, 0.5669], ["Ge", "4c", 0.2862, 0.25, 0.8939]], "relaxed_in": "r²SCAN", "starting_structure": "a calculated one from the Materials Project"}, "ground_state": {"method": "r²SCAN", "program": "our DFT code", "energy_above_hull_meV_per_atom": 0, "magnetic_order_without_4f_moments": "none"}, "run_times": {"this_property": ["Our DFT code, r²SCAN single point with Bader charges (12 atoms, 400 k-points): 53 s on 4 vCPUs (AMD EPYC)."]}}